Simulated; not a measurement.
{"formula": "NbMoSi", "space_group": "Pnma", "property": "relaxed structure and formation energy", "method": {"name": "r²SCAN", "program": "dft", "known_error": "On alloys and other crystals with few anions or none in our tests, it missed measured formation enthalpies by 0.05 eV per atom and volumes by 1.5% on average. Its competing phases and elements may have used any of our builds. Put on one zero, their energies agreed within 0.13 meV per atom in nine of ten, but about one magnetic run in fifty ended in another state."}, "notes": ["A learned potential took the relaxation's first steps, and DFT finished it. No distortion of lower symmetry was looked for, except any that an order of spins or orbitals brings, so the crystal may be unstable against one.", "The hull is built from a list of measured and predicted phases of these elements, in the same method. Most of those were relaxed by a learned potential and then loosely by DFT, which in a few left the potential's cell as it was.", "In our tests the cohesive energies of 22 transition metals missed by 0.4 eV per atom on average, and a compound carries its elements' errors in proportion.", "The states at the Fermi level are averaged over about 0.1 eV.", "The formation energy is relative to bcc Nb, bcc Mo and diamond Si."], "caution": "Some of these results are doubtful; see the notes after them.", "values": {"formation_energy_eV_per_atom": -0.53, "energy_above_hull_meV_per_atom": 56, "cohesive_energy_eV_per_atom": 6.11, "band_gap_eV": 0.0, "states_at_fermi_level_per_eV_per_atom": 0.67, "unenhanced_sommerfeld_coefficient_mJ_per_K2_per_mol_of_atoms": 1.58, "density_g_per_cm3": 7.76, "volume_Å3_per_atom": 15.48, "magnetic_order": "none", "dimensions_of_bonding": 3, "is_polar": false, "nearest_neighbours_Å": {"Mo–Si": 2.47, "Nb–Si": 2.63}, "neighbours": {"Nb": "5 Si (2 at 2.63, 2 at 2.71 and 1 at 2.86 Å), 6 Mo at 2.89 to 3.29 Å and 4 Nb (2 at 3.18 and 2 at 3.39 Å)", "Mo": "4 Si (2 at 2.47, 1 at 2.52 and 1 at 2.66 Å), 2 Mo at 2.71 Å and 6 Nb at 2.89 to 3.29 Å", "Si": "4 Mo (2 at 2.47, 1 at 2.52 and 1 at 2.66 Å) and 5 Nb (2 at 2.63, 2 at 2.71 and 1 at 2.86 Å)"}, "shortest_distances_of_other_pairs_Å": {"Si–Si": 3.39}, "lowest_mixture_of_other_formulas": [{"formula": "Nb5Si3", "space_group": "I4/mcm", "share_of_atoms": 0.5, "formation_energy_eV_per_atom": -0.738, "structure_is_from": "the Materials Project"}, {"formula": "Mo3Si", "space_group": "Pm-3n", "share_of_atoms": 0.333, "formation_energy_eV_per_atom": -0.329, "structure_is_from": "the Materials Project"}, {"formula": "NbMo4Si3", "space_group": "C2/m", "share_of_atoms": 0.167, "formation_energy_eV_per_atom": -0.471, "structure_is_from": "our own calculations"}], "energy_above_that_mixture_meV_per_atom": 28}, "structure": {"cell": {"a": 6.788, "b": 3.393, "c": 8.066}, "sites": [["Nb", "4c", 0.0389, 0.25, 0.1635], ["Mo", "4c", 0.137, 0.25, 0.5627], ["Si", "4c", 0.2555, 0.25, 0.8593]], "relaxed_in": "r²SCAN", "before_relaxation": {"source": "a calculated one from the Open Quantum Materials Database", "space_group": "Pnma", "cell": {"a": 6.829, "b": 3.401, "c": 8.088}, "sites": [["Nb", "4c", 0.039, 0.25, 0.1632], ["Mo", "4c", 0.1368, 0.25, 0.5629], ["Si", "4c", 0.2554, 0.25, 0.8591]]}}, "notes_on_the_results": {"notes": ["The crystal lies 56 meV per atom above another structure of this formula, one from OQMD in space group P-62m. That structure has a formation energy of −0.586 eV per atom and 15.4 Å³ per atom, and is listed with 9 atoms in its primitive cell. On its own mesh of k-points, that structure's gap is zero in r²SCAN.", "No lower state came from starting with parallel or opposed spins."]}, "run_times": {"relaxation_and_ground_state": ["The learned potential PET-MAD, first guess at the structure, which DFT may not use (12 atoms): 14 s on 4 vCPUs (Intel Xeon).", "r²SCAN single point, 10 runs (12 atoms): from 8 s (240 k-points, light settings) to 35 s (192 k-points, spin-polarised, light settings) on 4 vCPUs (Intel Xeon), summing to 3.6 min.", "r²SCAN single point, 3 runs (spin-polarised, light settings): from 9 s (12 atoms, 192 k-points) to 38 s (24 atoms, 112 k-points) on 16 vCPUs (Intel Xeon), summing to 69 s.", "r²SCAN relaxation (12 atoms, 192 k-points, 6 steps): 6 s on 16 vCPUs (AMD EPYC).", "r²SCAN single point with band energies (12 atoms, 240 k-points, bands at 226 k-points): 10 s on 16 vCPUs (Intel Xeon).", "Together these used 38 vCPU-minutes."]}}